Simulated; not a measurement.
{"formula": "FeGa3", "space_group": "P4_2/mnm", "property": "the elastic constants, and the bulk, shear and Young's moduli, in HSE06+D3", "method": {"name": "small strains in HSE06, starting from the crystal as relaxed in HSE06+D3", "program": "dft", "run_in": "HSE06+D3", "as_run": ["The DFT code strained the relaxed crystal in HSE06+D3. Its stresses are corrected for a coarse k-mesh by runs of r²SCAN+rVV10."], "in_general": "The crystal is relaxed in HSE06, with D3 dispersion if its ground state is in HSE06+D3 or has layers, chains or molecules, and strained slightly along each independent direction, in its magnetic order. Each cell's atoms are relaxed on a coarse k-mesh, and r²SCAN's change of stress on a fine one corrects for that, except in magnetic, correlated or nearly gapless insulators. The moduli are Hill's means at 0 K. The DFT code relaxes the crystal and each strained cell's atoms, and gives the stresses. Our own scripts combine them and fit the constants."}, "notes": ["The DFT code strained the relaxed crystal in HSE06+D3. Its stresses are corrected for a coarse k-mesh by runs of r²SCAN+rVV10."], "structure": {"cell": {"a": 6.121, "c": 6.346}, "sites": [["Fe", "4f", 0.1558, 0.1558, 0], ["Ga", "4c", 0, 0.5, 0], ["Ga", "8j", 0.3455, 0.3455, 0.2616]], "relaxed_in": "HSE06+D3", "starting_structure": "a measured one from the Crystallography Open Database"}, "values": {"bulk_modulus_in_HSE06+D3_in_GPa": 134, "shear_modulus_in_HSE06+D3_in_GPa": 89, "Young's_modulus_in_HSE06+D3_in_GPa": 218}, "notes_on_the_results": {"notes": ["Elastic constants in GPa (atoms relaxed under strains of about 1%, x along a and y in the plane of a and b): C₁₁ = 256, C₁₂ = 73.2, C₁₃ = 95.5, C₃₃ = 179, C₄₄ = 110, C₆₆ = 101.", "A polycrystal, by Hill's mean: bulk modulus 134 GPa, shear modulus 88.7 GPa, Young's modulus 218 GPa, Poisson's ratio 0.23.", "Held at the hybrid's lattice and not its own, and with its atoms relaxed, r²SCAN+rVV10 gives a bulk modulus of 142 GPa and a shear modulus of 83.1 GPa."]}, "run_times": {"this_calculation": ["r²SCAN+rVV10 relaxation in a fixed cell for the elastic constants, 5 runs (16 atoms, 250 k-points): from 29 s (3 steps) to 1.8 min (4 steps) on 16 vCPUs, summing to 4.6 min.", "HSE06+D3 relaxation in a fixed cell for the elastic constants, 4 runs (16 atoms, 3×3×3 k-mesh): from 68 s (3 steps) to 2.9 min (4 steps) on 16 vCPUs (AMD EPYC), summing to 8.4 min.", "r²SCAN+rVV10 single point for the elastic constants, 4 runs (16 atoms, 3×3×3 k-mesh): 18 to 20 s each on 4 vCPUs (AMD EPYC), summing to 77 s.", "r²SCAN+rVV10 single point for the elastic constants, 4 runs (16 atoms, 250 k-points): 9 to 23 s each on 16 vCPUs (AMD EPYC), summing to 58 s.", "Together these used 3.8 vCPU-hours."]}}